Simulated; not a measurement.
{"formula": "Ti2NbAl3", "space_group": "Cmmm", "property": "orbital make-up of the electronic states", "method": {"name": "r²SCAN, with Löwdin's projections of the states", "program": "our DFT code", "known_error": "In our tests on 61 crystals, our DFT code and VASP agreed within 0.05 eV on a centre and 1 point on a share nine times in ten, but another choice of orbitals often changes a share by 10 to 60% of itself, and typically moves a centre by 0.1 eV, or by 0.3 for an early metal's d and 0.7 for a metal's p."}, "notes": ["Our DFT code projects the states on free atoms' orbitals, made orthogonal by Löwdin's method, and our own script averages over energy, so counts and shares are approximate.", "A shell's centre is the mean energy of the middle 80% of its filled states, over all its element's atoms, and its marks are the means around their 10% and 90% points. Its count includes its share of the bonds, so a formally empty shell has one too.", "Energies are from the Fermi level, and states are counted down to −17 eV. A shell may have gaps between its marks, so its centre is a mean and needn't be a level. Weight in a distant band can pull a mark far out, and the centre too.", "Densities of states are of both spins, and are converged to about 5%, except beside narrow peaks and in dips. Those at the Fermi level are averaged over about 0.1 eV, so beside a steep edge they take in its tail.", "The rest of the states lies in shells that aren't named, such as most elements' outer s, or in no orbital, as between the atoms. Most metals' empty p shells aren't projected on, so their neighbours' counts and shares take in part of that weight."], "values": {"filled_shells": {"Ti 3d": {"electrons_per_atom": 2.9, "centre_eV": -1.47, "lower_mark_eV": -4.0, "upper_mark_eV": -0.2}, "Nb 4d": {"electrons_per_atom": 4.5, "centre_eV": -2.09, "lower_mark_eV": -4.7, "upper_mark_eV": -0.6}, "Al 3p": {"electrons_per_atom": 2.3, "centre_eV": -3.12, "lower_mark_eV": -6.7, "upper_mark_eV": -0.9}}, "states_at_the_fermi_level_per_eV_per_atom": 0.6, "mean_states_per_eV_per_atom_in_ranges_from_the_fermi_level": {"−1.5 to 0 eV": 0.72, "−0.3 to 0 eV": 0.7, "0 to 0.3 eV": 0.59, "0 to 1.5 eV": 0.67}, "shares_at_the_fermi_level_percent": {"Ti 3d": 60, "Nb 4d": 18, "Al 3p": 14, "the rest": 8}, "states_at_the_fermi_level_per_eV_per_atom_of_its_element": {"Ti 3d": 1.08, "Nb 4d": 0.66, "Al 3p": 0.17}}, "structure": {"cell": {"a": 3.979, "b": 11.958, "c": 4.087}, "sites": [["Ti", "4i", 0, 0.3332, 0], ["Nb", "2a", 0, 0, 0], ["Al", "2c", 0.5, 0, 0.5], ["Al", "4j", 0, 0.1683, 0.5]], "relaxed_in": "r²SCAN", "starting_structure": "a calculated one from the Open Quantum Materials Database"}, "ground_state": {"method": "r²SCAN", "program": "our DFT code", "energy_above_hull_meV_per_atom": 2, "magnetic_order": "none"}, "notes_on_the_results": {"notes": ["Within 1.5 eV of the Fermi level the density of states, per eV and atom and averaged over about 0.1 eV, is highest (0.99) at the upper end of that range. Within 1.5 eV of the Fermi level it is lowest (0.54) at +0.45 eV."]}, "run_times": {"this_property": ["Our DFT code, r²SCAN single point with density of states (6 atoms, 900 k-points, 4,624-point k-mesh for the density of states): 16 s on 16 vCPUs (AMD EPYC)."]}}